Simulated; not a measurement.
{"formula": "Ba2GaBiO", "space_group": "P2_1/m", "property": "effective masses", "method": {"name": "r²SCAN+rVV10 without spin–orbit coupling or phonons, as the bare bands' conductivity masses, averaged over each edge's carriers at 300 K", "program": "The DFT code and BoltzTraP2 26.3.1", "known_error": "In our tests against HSE06 with spin–orbit coupling, r²SCAN's mean masses were 8% off for the electrons of 12 semiconductors and 13% off for the holes of nine, which were mostly too light."}, "notes": ["A carrier's mass is the harmonic mean over directions.", "The distance to the next band is the least at one k-point, among the states within 0.1 eV of the edge.", "Coordinates of k are in the reciprocal axes of the conventional cell.", "The remaining notes are on the crystal's structure and ground state.", "Without spin–orbit coupling, the gap in r²SCAN+rVV10 of a compound of Pb, Bi or Po can be far wider than the real one, as it is in PbTe and Bi₂Te₃."], "values": {"electron_mass_mₑ": 0.2, "electron_masses_by_direction_mₑ": {"along b": 0.11, "at 9° from [10−1]": 0.19, "at 12° from [101]": 0.89}, "electron_density_of_states_mass_mₑ": 0.25, "effective_density_of_conduction_states_at_300_K_per_cm3": 3.1e+18, "conduction_bottom_at": "zone-boundary point k = (0.5, 0, −0.5)", "distance_to_the_next_conduction_band_eV": 0.48, "hole_mass_mₑ": 0.49, "hole_masses_by_direction_mₑ": {"along b": 0.27, "at 24° from [101]": 0.5, "at 2° from [10−1]": 2.1}, "hole_density_of_states_mass_mₑ": 1.3, "effective_density_of_valence_states_at_300_K_per_cm3": 3.8e+19, "valence_top_at": "near k = (0.5, 0.13, 0)", "distance_to_the_next_valence_band_eV": 0.74}, "structure": {"cell": {"a": 6.906, "b": 4.588, "c": 10.061, "beta": 104.83}, "sites": [["Ba", "2e", 0.1881, 0.25, 0.4097], ["Ba", "2e", 0.7008, 0.25, 0.9079], ["Ga", "2e", 0.646, 0.25, 0.3264], ["Bi", "2e", 0.1723, 0.25, 0.7903], ["O", "2e", 0.3727, 0.25, 0.2243]], "relaxed_in": "r²SCAN+rVV10", "starting_structure": "a calculated one from the Alexandria database"}, "ground_state": {"method": "r²SCAN+rVV10", "program": "dft", "energy_above_hull_meV_per_atom": 68, "magnetic_order": "none"}, "run_times": {"this_property": ["r²SCAN+rVV10 single point with band energies, 5 runs (10 atoms, 80 k-points): from 10 s (bands at 55 k-points) to 17 s (bands at 320 k-points) on 16 vCPUs (AMD EPYC), summing to 69 s.", "BoltzTraP2, band interpolation and Boltzmann transport (10 atoms, 2 bands, 544 irreducible k-points): 5 s on 4 vCPUs (AMD EPYC).", "Together these used 19 vCPU-minutes."]}}